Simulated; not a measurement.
{"fragment": "SiBr3", "formula": "SiBr3", "face": "W(110)", "about": "Part of a network of reactions for the thermal atomic layer deposition of W on itself. The slab was cut from the crystal at rev-vdW-DF2's lattice (a = 3.172 Å), and is 6.7 Å thick, with its lowest 50% of atoms held. In rev-vdW-DF2's tests of this slab with Cl, CO and an adatom, a finer k-mesh than the energies' moved an energy of adsorption by up to 0.04 eV (2.1%), a wider cell (where the site was the same) by 0.010 eV (0.5%), and more held layers by 0.02 eV (0.8%), where the percentages are of those energies' mean size.", "method": "Plane-wave PAW DFT. rev-vdW-DF2 made the structures and vibrations, from starts that learned potentials proposed, and r²SCAN+rVV10, optB88-vdW and RPBE are single points on those structures. optB88-vdW is close kin to rev-vdW-DF2, so their agreement shows little, and RPBE has no dispersion, so it binds large fragments too weakly. A star marks what is adsorbed. Each fragment is alone in its cell on a clean face, where a film that grows is crowded and rough. Energies are electronic, with no zero-point energy unless they say so. The slab is W64, with its lowest 32 atoms held, in a cell of 1.14 nm² by 25 Å, with a dipole correction. Its k-mesh is 3×3 for structures and 3×3 for energies, which are extrapolated from a Gaussian smearing of 0.2 eV. Each energy had a search for lower electronic states. rev-vdW-DF2's also tested for a magnet, and the other methods have spin only where it found one. Free molecules and solids were relaxed in rev-vdW-DF2 too, in cells and meshes of their own, and each method has one cutoff for them and the slab. Atoms count as bonded within 1.22 times the sum of their covalent radii plus 0.1 Å, and hollows of different stacking aren't told apart. Wavenumbers are with the slab held still, so by the reduced mass the stretch of a bond to one of its atoms is too low, by up to about half where that atom is much the lighter.", "search": "The learned potential PET-MAD relaxed 112 starts, which were made by docking it at random sites. It then tried 64 changes to the lowest. Another learned potential relaxed 144 more starts. DFT relaxed 2 of the proposed structures.", "known_errors": ["Against 9 binding energies of H, O and small molecules on Ru, Rh and Ir, derived from measurements, the mean absolute error was 0.33 eV (29% of the mean size) in rev-vdW-DF2, 0.49 (43%) in r²SCAN+rVV10, 0.33 (29%) in optB88-vdW and 0.29 (25%) in RPBE. In rev-vdW-DF2, all of them were too strong. RPBE's error is mostly that of NH₃ and two alkanes, which it binds too weakly or not at all. In rev-vdW-DF2, 7 differences between them of over 0.2 eV (0.61 on average) were 25% off, and 100% had the right sign. So rev-vdW-DF2 missed our pass mark (0.2 eV and 25%, with differences under 50% off and 85% right in sign). Trends between faces are barely tested. No measured case had a halogen, a precursor or a large ligand, or was on Mo or a compound.", "A random 75 early fragments were searched again, about three times as hard and from another seed. In rev-vdW-DF2 that found a state over 0.1 eV lower (3% of a mean formation energy) in 6 of them, by at most 0.8 eV. The larger ones among them had had about 50 to 65 starts on PET-MAD, where later ones have 112."], "first_starts_that_became_something_else_on_PET-MAD": {"SiBr* + 2 Br*": 64, "3 Br* + Si*": 34, "SiBr2* + Br*": 5}, "formation_energy_eV": {"reaction": "3 HBr(g) + SiH4(g) → SiBr3* + 3.5 H2(g)", "rev-vdW-DF2": -4.65, "r²SCAN+rVV10": -4.92, "optB88-vdW": -4.69, "RPBE": -3.31, "range": "1.61 eV, 37% of their mean size (0.27 eV without RPBE)", "signs": "agree"}, "in_rev-vdW-DF2": {"bonded": "Si to 1 W; Br to 1 W (×2)", "bonds_to_the_slab_Å": {"Si2–W(s)": [2.44], "Br3–W(s)": [2.71], "Br4–W(s)": [2.71]}, "own_bonds_Å": {"Br1–Si2": 2.26, "Si2–Br3": 2.43, "Si2–Br4": 2.42}, "bader_charge_e": -0.52, "bader_charges_e": {"Br1": -0.62, "Si2": 1.19, "Br3": -0.55, "Br4": -0.55}, "work_function_eV": {"clean": 5.02, "with_it": 4.99}, "d_band_centre_of_the_bonded_atoms_when_clean_eV": 0.0, "largest_move_of_a_slab_atom_Å": 0.08, "wavenumbers_cm-1": "19 29 34 53 96 98 107 119 147 247 281 420", "structure_Å": "Br1 0.00 0.00 4.27; Si2 -0.98 0.69 2.35; Br3 -3.30 0.15 2.78; Br4 -1.25 3.06 2.78; W(s) -0.41 0.28 0.01; W(s) -3.20 0.27 0.07; W(s) -1.33 2.92 0.07"}, "doubts": ["Some of these results are doubtful; see the notes after them."], "notes_on_the_results": {"doubts": ["In DFT 1 of its 2 starts didn't stay whole, and the lowest of those became SiBr* + 2 Br*, so this minimum may be a high and short-lived one, whose energy is no guide to how strongly the face binds it."]}, "run_times": ["a search for a fragment's poses with the learned potential PET-MAD (68 atoms): 276 s on 16 vCPUs (AMD EPYC).", "relaxations with a learned potential, and not DFT (68 atoms): 23 s on one shared H100.", "rev-vdW-DF2 relaxation of a slab, 3 runs (64 to 68 atoms): 78 to 469 s each on 16 vCPUs (AMD EPYC, Intel Xeon).", "rev-vdW-DF2 single point on a slab, with a search for lower electronic states, 3 runs (64 to 68 atoms): 122 to 371 s each on 16 vCPUs (AMD EPYC, Intel Xeon).", "r²SCAN+rVV10 single point on a slab, with a search for lower electronic states, 2 runs (64 to 68 atoms): 151 to 207 s each on 16 vCPUs (AMD EPYC).", "optB88-vdW single point on a slab, with a search for lower electronic states, 2 runs (64 to 68 atoms): 45 to 57 s each on 16 vCPUs (AMD EPYC).", "RPBE single point on a slab, with a search for lower electronic states, 2 runs (64 to 68 atoms): 29 to 56 s each on 16 vCPUs (AMD EPYC).", "rev-vdW-DF2 force constants of an adsorbate by finite differences in the DFT code (68 atoms): 604 s on 16 vCPUs (AMD EPYC)."]}